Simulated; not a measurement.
{"material": "Al₀.₃₇₅Ga₀.₆₂₅Sb/MgS₀.₁₈₇₅Se₀.₃₁₂₅Te₀.₅ on Al₀.₃₇₅Ga₀.₆₂₅Sb(110)", "family": "junctions between semiconductors of different families", "design": {"substrate": "Al0.375Ga0.625Sb", "face": "110", "first": "Al0.375Ga0.625Sb", "second": "MgS0.1875Se0.3125Te0.5"}, "junction": "Al₀.₃₇₅Ga₀.₆₂₅Sb/MgS₀.₁₈₇₅Se₀.₃₁₂₅Te₀.₅ on Al₀.₃₇₅Ga₀.₆₂₅Sb(110)", "substrate": "Al0.375Ga0.625Sb", "face": "110", "method": "VASP. Each layer is strained to the substrate's lattice and relaxed in r²SCAN+rVV10. Its band edges are HSE06's, plus the shift that spin–orbit coupling gives the valence edge in r²SCAN. A superlattice of the two, relaxed in r²SCAN, lines them up. An alloy's conduction edge is the centre of its lowest unfolded valley. Its valence edge comes from the centre of its cell's three top levels, split again by the standard three-band formula, with its parents' calculated splitting under this strain and the cell's own strength of spin–orbit coupling.", "check_against_measurements": {"summary": "Against 14 measured junctions between families, the barrier for holes missed by 0.38 eV on average and by up to 0.75. Ten have germanium or its tin alloy as one side, six of them from one laboratory, and all ten steps came out too large in size. Only two join a III–V to a II–VI, and both came out about 0.2 eV too small. The other two, with silicon and copper chloride, came out 0.6 eV too small, and silicon-rich layers were left out of these rules after that was seen. Ten were measured on (001), where the offset depends on the interface's make-up, and all were calculated on (110). Barriers for electrons missed by 0.34 on average, their changes were no better than predicting none, and the gaps weren't scored.", "properties": {"barrier for holes": {"bar": "missed, with values 0.38 eV off on average against a bar of 0.34, though its error in a change is 0.17 where predicting no change has 0.49", "least_change_taken_as_resolved": "0.65 eV"}}, "failed": {"barrier for electrons": "an error in a change of 0.34 eV, against a bar of 0.17 and 0.33 for predicting no change"}}, "limits": "The atoms are at rest and the interfaces abrupt. Each layer is taken as coherent and uniform, whether or not it could be grown so. This method's gaps are mostly too small, by up to about 0.3 eV in cubic III–V compounds, 0.5 in cubic II–VI ones and 0.9 in ZnO, so it can close a narrow gap that is really open. Real interfaces between families mix and dope each other, which is left out. Against the centre of the top levels in cells of 256 atoms, in r²SCAN without spin–orbit coupling, an alloy's valence edge was mostly within 0.04 eV, but up to 0.12 too low in alloys of very unlike anions, whose highest, partly localised level lay up to 0.18 above it. The small cell also mixes the valleys, so the conduction edge can lie 0.3 eV above the cell's lowest level, and is then uncertain by about 0.1.", "definition": "A barrier is the step in energy that a carrier meets in passing from the first layer into the second, as the mean of the superlattice's two interfaces. For electrons it is the second layer's conduction edge less the first's, and for holes the first layer's valence edge less the second's.", "barriers_eV": {"HSE06": {"electrons": 0.061, "holes": 1.731}, "HSE06 with spin–orbit coupling": {"electrons": 0.061, "holes": 1.775}}, "alignment_as_calculated": "of type I, with both carriers in the first layer, though its smaller barrier is near enough to zero for the method's error to change the type", "first_layer": {"material": "Al0.375Ga0.625Sb", "cell": "one special quasirandom structure of 32 atoms", "unstrained_a_by_Vegards_law_A": 6.13, "mean_strain_in_plane_percent": 0.0, "strain_along_growth_axis_percent": -0.02, "mean_tensile_stress_in_plane_GPa": -0.1, "mean_bond_lengths_A": {"Al–Sb": 2.663, "Ga–Sb": 2.649}, "band_gap_eV": {"HSE06": 1.263, "HSE06 with spin–orbit coupling": 1.048}, "HSE06_valleys_above_conduction_edge_eV": {"Γ": [0.0], "L": [0.03, 0.03, 0.03, 0.03], "Δ": [0.22, 0.22, 0.22], "X": [0.32, 0.32, 0.32]}, "splitting_of_top_two_valence_bands_from_its_parents_under_this_strain_eV": 0.0, "small_cells_own_highest_level_above_the_valence_edge_eV": 0.001, "structure_before_relaxing": {"cell_A": [[8.669, 0.0, 0.0], [0.0, 12.26, 0.0], [0.0, 0.0, 8.669]], "symbols": ["Al", "Sb", "Al", "Sb", "Ga", "Sb", "Al", "Sb", "Al", "Sb", "Ga", "Sb", "Al", "Sb", "Ga", "Sb", "Ga", "Sb", "Ga", "Sb", "Ga", "Sb", "Ga", "Sb", "Al", "Sb", "Ga", "Sb", "Ga", "Sb", "Ga", "Sb"], "positions_A": [[0.0, 0.0, 1.084], [0.0, 1.532, 3.251], [2.167, 3.065, 3.251], [2.167, 4.598, 1.084], [0.0, 0.0, 5.418], [0.0, 1.532, 7.585], [2.167, 3.065, 7.585], [2.167, 4.598, 5.418], [0.0, 6.13, 1.084], [0.0, 7.662, 3.251], [2.167, 9.195, 3.251], [2.167, 10.728, 1.084], [0.0, 6.13, 5.418], [0.0, 7.662, 7.585], [2.167, 9.195, 7.585], [2.167, 10.728, 5.418], [4.335, 0.0, 1.084], [4.335, 1.532, 3.251], [6.502, 3.065, 3.251], [6.502, 4.598, 1.084], [4.335, 0.0, 5.418], [4.335, 1.532, 7.585], [6.502, 3.065, 7.585], [6.502, 4.598, 5.418], [4.335, 6.13, 1.084], [4.335, 7.662, 3.251], [6.502, 9.195, 3.251], [6.502, 10.728, 1.084], [4.335, 6.13, 5.418], [4.335, 7.662, 7.585], [6.502, 9.195, 7.585], [6.502, 10.728, 5.418]]}, "structure_after_relaxing": {"cell_A": [[8.669, 0.0, 0.0], [0.0, 12.26, 0.0], [0.0, 0.0, 8.667]], "symbols": ["Al", "Sb", "Al", "Sb", "Ga", "Sb", "Al", "Sb", "Al", "Sb", "Ga", "Sb", "Al", "Sb", "Ga", "Sb", "Ga", "Sb", "Ga", "Sb", "Ga", "Sb", "Ga", "Sb", "Al", "Sb", "Ga", "Sb", "Ga", "Sb", "Ga", "Sb"], "positions_A": [[-0.007, -0.008, 1.084], [-0.009, 1.527, 3.262], [2.171, 3.059, 3.256], [2.167, 4.597, 1.084], [-0.005, -0.008, 5.419], [-0.009, 1.528, 7.574], [2.171, 3.059, 7.579], [2.178, 4.609, 5.417], [-0.004, 6.138, 1.082], [-0.002, 7.684, 3.249], [2.173, 9.204, 3.254], [2.178, 10.723, 1.083], [-0.002, 6.141, 5.416], [-0.002, 7.684, 7.582], [2.173, 9.204, 7.578], [2.168, 10.734, 5.416], [4.34, -0.01, 1.086], [4.343, 1.516, 3.253], [6.496, 3.055, 3.254], [6.501, 4.582, 1.082], [4.341, -0.009, 5.42], [4.343, 1.516, 7.586], [6.496, 3.055, 7.577], [6.492, 4.593, 5.416], [4.338, 6.135, 1.083], [4.337, 7.672, 3.261], [6.497, 9.203, 3.254], [6.491, 10.716, 1.083], [4.34, 6.139, 5.418], [4.337, 7.673, 7.574], [6.497, 9.203, 7.578], [6.501, 10.727, 5.416]]}}, "second_layer": {"material": "MgS0.1875Se0.3125Te0.5", "cell": "one special quasirandom structure of 32 atoms", "unstrained_a_by_Vegards_law_A": 6.139, "mean_strain_in_plane_percent": -0.15, "strain_along_growth_axis_percent": -0.04, "mean_tensile_stress_in_plane_GPa": 0.1, "mean_bond_lengths_A": {"Mg–S": 2.487, "Mg–Se": 2.589, "Mg–Te": 2.773}, "band_gap_eV": {"HSE06": 3.056, "HSE06 with spin–orbit coupling": 2.884}, "HSE06_valleys_above_conduction_edge_eV": {"Γ": [0.0], "X": [0.47, 0.46, 0.43], "Δ": [0.64, 0.63, 0.58], "L": [1.22, 1.22, 1.21, 1.2]}, "splitting_of_top_two_valence_bands_from_its_parents_under_this_strain_eV": 0.011, "small_cells_own_highest_level_above_the_valence_edge_eV": 0.084, "structure_before_relaxing": {"cell_A": [[8.669, 0.0, 0.0], [0.0, 12.26, 0.0], [0.0, 0.0, 8.69]], "symbols": ["Mg", "S", "Mg", "Te", "Mg", "Se", "Mg", "Te", "Mg", "S", "Mg", "Te", "Mg", "Te", "Mg", "S", "Mg", "Se", "Mg", "Te", "Mg", "Te", "Mg", "Se", "Mg", "Te", "Mg", "Se", "Mg", "Te", "Mg", "Se"], "positions_A": [[0.0, 0.0, 1.086], [0.0, 1.532, 3.259], [2.167, 3.065, 3.259], [2.167, 4.598, 1.086], [0.0, 0.0, 5.431], [0.0, 1.532, 7.603], [2.167, 3.065, 7.603], [2.167, 4.598, 5.431], [0.0, 6.13, 1.086], [0.0, 7.662, 3.259], [2.167, 9.195, 3.259], [2.167, 10.728, 1.086], [0.0, 6.13, 5.431], [0.0, 7.662, 7.603], [2.167, 9.195, 7.603], [2.167, 10.728, 5.431], [4.335, 0.0, 1.086], [4.335, 1.532, 3.259], [6.502, 3.065, 3.259], [6.502, 4.598, 1.086], [4.335, 0.0, 5.431], [4.335, 1.532, 7.603], [6.502, 3.065, 7.603], [6.502, 4.598, 5.431], [4.335, 6.13, 1.086], [4.335, 7.662, 3.259], [6.502, 9.195, 3.259], [6.502, 10.728, 1.086], [4.335, 6.13, 5.431], [4.335, 7.662, 7.603], [6.502, 9.195, 7.603], [6.502, 10.728, 5.431]]}, "structure_after_relaxing": {"cell_A": [[8.669, 0.0, 0.0], [0.0, 12.26, 0.0], [0.0, 0.0, 8.678]], "symbols": ["Mg", "S", "Mg", "Te", "Mg", "Se", "Mg", "Te", "Mg", "S", "Mg", "Te", "Mg", "Te", "Mg", "S", "Mg", "Se", "Mg", "Te", "Mg", "Te", "Mg", "Se", "Mg", "Te", "Mg", "Se", "Mg", "Te", "Mg", "Se"], "positions_A": [[-0.12, 0.185, 1.155], [-0.032, 1.446, 3.303], [2.091, 2.746, 3.249], [2.101, 4.525, 1.134], [0.054, -0.001, 5.329], [-0.036, 1.41, 7.531], [2.036, 2.924, 7.577], [2.108, 4.536, 5.354], [0.003, 6.333, 1.269], [-0.027, 7.75, 3.302], [1.972, 9.207, 3.46], [2.095, 10.787, 1.165], [-0.12, 6.185, 5.215], [-0.026, 7.731, 7.534], [2.136, 9.436, 7.408], [2.097, 10.811, 5.351], [4.452, -0.028, 1.227], [4.364, 1.46, 3.311], [6.581, 2.856, 3.394], [6.57, 4.512, 1.147], [4.273, -0.203, 5.273], [4.369, 1.419, 7.537], [6.64, 3.042, 7.464], [6.572, 4.524, 5.364], [4.334, 6.132, 1.1], [4.358, 7.767, 3.318], [6.696, 9.276, 3.278], [6.574, 10.792, 1.165], [4.463, 5.993, 5.435], [4.355, 7.78, 7.556], [6.53, 9.5, 7.593], [6.567, 10.809, 5.355]]}}, "superlattice_before_relaxing": {"cell_A": [[8.669, 0.0, 0.0], [0.0, 12.26, 0.0], [0.0, 0.0, 34.691]], "symbols": ["Al", "Sb", "Al", "Sb", "Ga", "Sb", "Al", "Sb", "Al", "Sb", "Ga", "Sb", "Al", "Sb", "Ga", "Sb", "Ga", "Sb", "Ga", "Sb", "Ga", "Sb", "Ga", "Sb", "Al", "Sb", "Ga", "Sb", "Ga", "Sb", "Ga", "Sb", "Al", "Sb", "Al", "Sb", "Ga", "Sb", "Al", "Sb", "Al", "Sb", "Ga", "Sb", "Al", "Sb", "Ga", "Sb", "Ga", "Sb", "Ga", "Sb", "Ga", "Sb", "Ga", "Sb", "Al", "Sb", "Ga", "Sb", "Ga", "Sb", "Ga", "Sb", "Mg", "S", "Mg", "Te", "Mg", "Se", "Mg", "Te", "Mg", "S", "Mg", "Te", "Mg", "Te", "Mg", "S", "Mg", "Se", "Mg", "Te", "Mg", "Te", "Mg", "Se", "Mg", "Te", "Mg", "Se", "Mg", "Te", "Mg", "Se", "Mg", "S", "Mg", "Te", "Mg", "Se", "Mg", "Te", "Mg", "S", "Mg", "Te", "Mg", "Te", "Mg", "S", "Mg", "Se", "Mg", "Te", "Mg", "Te", "Mg", "Se", "Mg", "Te", "Mg", "Se", "Mg", "Te", "Mg", "Se"], "positions_A": [[8.663, 12.252, 1.084], [8.66, 1.527, 3.262], [2.171, 3.059, 3.256], [2.167, 4.597, 1.084], [8.664, 12.252, 5.419], [8.66, 1.528, 7.574], [2.171, 3.059, 7.579], [2.178, 4.609, 5.417], [8.665, 6.138, 1.082], [8.667, 7.684, 3.249], [2.173, 9.204, 3.254], [2.178, 10.723, 1.083], [8.667, 6.141, 5.416], [8.667, 7.684, 7.582], [2.173, 9.204, 7.578], [2.168, 10.734, 5.416], [4.34, 12.25, 1.086], [4.343, 1.516, 3.253], [6.496, 3.055, 3.254], [6.501, 4.582, 1.082], [4.341, 12.251, 5.42], [4.343, 1.516, 7.586], [6.496, 3.055, 7.577], [6.492, 4.593, 5.416], [4.338, 6.135, 1.083], [4.337, 7.672, 3.261], [6.497, 9.203, 3.254], [6.491, 10.716, 1.083], [4.34, 6.139, 5.418], [4.337, 7.673, 7.574], [6.497, 9.203, 7.578], [6.501, 10.727, 5.416], [8.663, 12.252, 9.751], [8.66, 1.527, 11.929], [2.171, 3.059, 11.923], [2.167, 4.597, 9.751], [8.664, 12.252, 14.086], [8.66, 1.528, 16.241], [2.171, 3.059, 16.246], [2.178, 4.609, 14.085], [8.665, 6.138, 9.749], [8.667, 7.684, 11.916], [2.173, 9.204, 11.921], [2.178, 10.723, 9.75], [8.667, 6.141, 14.083], [8.667, 7.684, 16.249], [2.173, 9.204, 16.245], [2.168, 10.734, 14.083], [4.34, 12.25, 9.754], [4.343, 1.516, 11.921], [6.496, 3.055, 11.922], [6.501, 4.582, 9.749], [4.341, 12.251, 14.087], [4.343, 1.516, 16.253], [6.496, 3.055, 16.245], [6.492, 4.593, 14.083], [4.338, 6.135, 9.751], [4.337, 7.672, 11.928], [6.497, 9.203, 11.921], [6.491, 10.716, 9.75], [4.34, 6.139, 14.086], [4.337, 7.673, 16.241], [6.497, 9.203, 16.245], [6.501, 10.727, 14.083], [8.549, 0.185, 18.489], [8.637, 1.446, 20.637], [2.091, 2.746, 20.583], [2.101, 4.525, 18.468], [0.054, 12.259, 22.663], [8.633, 1.41, 24.865], [2.036, 2.924, 24.912], [2.108, 4.536, 22.688], [0.003, 6.333, 18.604], [8.642, 7.75, 20.636], [1.972, 9.207, 20.795], [2.095, 10.787, 18.499], [8.55, 6.185, 22.55], [8.643, 7.731, 24.868], [2.136, 9.436, 24.742], [2.097, 10.811, 22.685], [4.452, 12.232, 18.562], [4.364, 1.46, 20.646], [6.581, 2.856, 20.729], [6.57, 4.512, 18.482], [4.273, 12.057, 22.607], [4.369, 1.419, 24.871], [6.64, 3.042, 24.798], [6.572, 4.524, 22.699], [4.334, 6.132, 18.435], [4.358, 7.767, 20.653], [6.696, 9.276, 20.612], [6.574, 10.792, 18.499], [4.463, 5.993, 22.769], [4.355, 7.78, 24.89], [6.53, 9.5, 24.927], [6.567, 10.809, 22.689], [8.549, 0.185, 27.168], [8.637, 1.446, 29.315], [2.091, 2.746, 29.261], [2.101, 4.525, 27.147], [0.054, 12.259, 31.342], [8.633, 1.41, 33.544], [2.036, 2.924, 33.59], [2.108, 4.536, 31.366], [0.003, 6.333, 27.282], [8.642, 7.75, 29.314], [1.972, 9.207, 29.473], [2.095, 10.787, 27.177], [8.55, 6.185, 31.228], [8.643, 7.731, 33.547], [2.136, 9.436, 33.42], [2.097, 10.811, 31.363], [4.452, 12.232, 27.24], [4.364, 1.46, 29.324], [6.581, 2.856, 29.407], [6.57, 4.512, 27.16], [4.273, 12.057, 31.286], [4.369, 1.419, 33.55], [6.64, 3.042, 33.476], [6.572, 4.524, 31.377], [4.334, 6.132, 27.113], [4.358, 7.767, 29.331], [6.696, 9.276, 29.29], [6.574, 10.792, 27.177], [4.463, 5.993, 31.448], [4.355, 7.78, 33.568], [6.53, 9.5, 33.606], [6.567, 10.809, 31.367]]}, "superlattice_after_relaxing": {"cell_A": [[8.669, 0.0, 0.0], [0.0, 12.26, 0.0], [0.0, 0.0, 34.691]], "symbols": ["Al", "Sb", "Al", "Sb", "Ga", "Sb", "Al", "Sb", "Al", "Sb", "Ga", "Sb", "Al", "Sb", "Ga", "Sb", "Ga", "Sb", "Ga", "Sb", "Ga", "Sb", "Ga", "Sb", "Al", "Sb", "Ga", "Sb", "Ga", "Sb", "Ga", "Sb", "Al", "Sb", "Al", "Sb", "Ga", "Sb", "Al", "Sb", "Al", "Sb", "Ga", "Sb", "Al", "Sb", "Ga", "Sb", "Ga", "Sb", "Ga", "Sb", "Ga", "Sb", "Ga", "Sb", "Al", "Sb", "Ga", "Sb", "Ga", "Sb", "Ga", "Sb", "Mg", "S", "Mg", "Te", "Mg", "Se", "Mg", "Te", "Mg", "S", "Mg", "Te", "Mg", "Te", "Mg", "S", "Mg", "Se", "Mg", "Te", "Mg", "Te", "Mg", "Se", "Mg", "Te", "Mg", "Se", "Mg", "Te", "Mg", "Se", "Mg", "S", "Mg", "Te", "Mg", "Se", "Mg", "Te", "Mg", "S", "Mg", "Te", "Mg", "Te", "Mg", "S", "Mg", "Se", "Mg", "Te", "Mg", "Te", "Mg", "Se", "Mg", "Te", "Mg", "Se", "Mg", "Te", "Mg", "Se"], "positions_A": [[8.658, 12.386, 1.072], [8.662, 1.716, 3.218], [2.162, 3.26, 3.282], [2.161, 4.699, 1.072], [8.663, 12.417, 5.374], [8.659, 1.69, 7.546], [2.168, 3.224, 7.598], [2.179, 4.785, 5.451], [8.663, 6.209, 1.133], [8.667, 7.841, 3.232], [2.159, 9.375, 3.24], [2.154, 10.852, 1.05], [8.666, 6.309, 5.414], [8.663, 7.852, 7.585], [2.17, 9.373, 7.581], [2.167, 10.895, 5.41], [4.34, 12.301, 1.224], [4.336, 1.717, 3.264], [6.5, 3.245, 3.259], [6.507, 4.679, 1.041], [4.339, 12.417, 5.411], [4.337, 1.678, 7.585], [6.492, 3.217, 7.578], [6.491, 4.766, 5.426], [4.339, 6.201, 1.143], [4.334, 7.845, 3.237], [6.507, 9.37, 3.26], [6.51, 10.84, 1.074], [4.341, 6.316, 5.403], [4.337, 7.843, 7.567], [6.496, 9.378, 7.6], [6.501, 10.89, 5.426], [8.662, 12.431, 9.741], [8.663, 1.701, 11.926], [2.168, 3.244, 11.949], [2.162, 4.764, 9.767], [8.665, 12.425, 14.084], [8.659, 1.603, 16.283], [2.16, 3.117, 16.175], [2.181, 4.794, 14.117], [8.662, 6.304, 9.753], [8.667, 7.839, 11.932], [2.171, 9.363, 11.924], [2.172, 10.894, 9.756], [8.664, 6.321, 14.119], [8.658, 7.785, 16.332], [2.156, 9.266, 16.147], [2.17, 10.91, 14.079], [4.339, 12.416, 9.756], [4.334, 1.69, 11.918], [6.493, 3.223, 11.93], [6.503, 4.743, 9.751], [4.338, 12.443, 14.091], [4.345, 1.613, 16.298], [6.511, 3.102, 16.117], [6.489, 4.783, 14.083], [4.338, 6.292, 9.734], [4.334, 7.83, 11.907], [6.495, 9.357, 11.953], [6.494, 10.886, 9.781], [4.343, 6.341, 14.086], [4.344, 7.797, 16.282], [6.513, 9.309, 16.212], [6.498, 10.911, 14.107], [8.537, -0.01, 18.572], [8.64, 1.274, 20.702], [2.101, 2.552, 20.567], [2.118, 4.426, 18.49], [0.053, 12.098, 22.72], [8.636, 1.265, 24.897], [2.037, 2.774, 24.893], [2.105, 4.373, 22.655], [-0.009, 6.24, 18.651], [8.638, 7.619, 20.703], [1.98, 9.062, 20.798], [2.135, 10.64, 18.491], [8.542, 6.029, 22.592], [8.65, 7.579, 24.892], [2.149, 9.269, 24.732], [2.102, 10.66, 22.693], [4.477, 12.142, 18.492], [4.37, 1.281, 20.649], [6.574, 2.68, 20.718], [6.559, 4.41, 18.509], [4.277, 11.901, 22.618], [4.372, 1.277, 24.87], [6.643, 2.889, 24.796], [6.571, 4.359, 22.688], [4.349, 6.054, 18.444], [4.353, 7.623, 20.7], [6.675, 9.125, 20.591], [6.547, 10.602, 18.446], [4.462, 5.823, 22.777], [4.359, 7.608, 24.901], [6.527, 9.33, 24.9], [6.566, 10.653, 22.68], [8.558, 0.013, 27.178], [8.64, 1.279, 29.32], [2.098, 2.57, 29.246], [2.108, 4.362, 27.138], [0.061, 12.106, 31.359], [8.655, 1.315, 33.567], [2.048, 2.881, 33.675], [2.091, 4.349, 31.342], [0.011, 6.168, 27.286], [8.641, 7.6, 29.308], [1.979, 9.055, 29.444], [2.112, 10.631, 27.158], [8.546, 6.0, 31.198], [8.669, 7.576, 33.501], [2.159, 9.328, 33.412], [2.101, 10.659, 31.331], [4.458, 12.089, 27.23], [4.369, 1.296, 29.325], [6.579, 2.687, 29.38], [6.57, 4.363, 27.153], [4.27, 11.911, 31.298], [4.351, 1.338, 33.539], [6.626, 2.96, 33.538], [6.58, 4.339, 31.351], [4.334, 5.979, 27.129], [4.358, 7.602, 29.358], [6.685, 9.12, 29.227], [6.571, 10.64, 27.135], [4.454, 5.765, 31.422], [4.329, 7.573, 33.541], [6.503, 9.291, 33.461], [6.567, 10.666, 31.288]]}, "run_times": ["r²SCAN+rVV10 relaxation of a strained layer in VASP, 2 runs (32 atoms): 1,299 to 5,569 s each on 16 vCPUs (AMD EPYC).", "r²SCAN and HSE06 levels of a strained layer in VASP, 2 runs (32 atoms): 1,374 to 1,968 s each on 16 vCPUs (AMD EPYC).", "r²SCAN levels of a strained layer, without and with spin–orbit coupling, in VASP, 2 runs (32 atoms): 1,088 to 1,285 s each on 16 vCPUs (AMD EPYC).", "r²SCAN relaxation of the superlattice in VASP (128 atoms): 4,067 s on 60 vCPUs (AMD EPYC)."]}